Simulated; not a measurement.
{"formula": "ZrMn2GeC", "space_group": "Cmcm", "property": "electric field gradients and quadrupole couplings", "method": {"name": "r²SCAN", "program": "dft", "known_error": "In our tests on 74 crystals, none a known magnet or with a U, 83 quadrupole couplings lay typically 10% from the measured ones, but small ones can be far off, and in four salts with nearly degenerate d orbitals Fe's Mössbauer splittings were mostly 1.6 to 3 times too large."}, "notes": ["The gradients are for atoms at rest. Vzz is the tensor's principal value of largest size. A coupling is the size of eQVzz/h, for the isotope's tabulated quadrupole moment Q (Stone, IAEA, INDC(NDS)-0833, 2021).", "The gradients are those of the magnetic state, whose order, uneven filling of the orbitals or slight distortion can give a site a gradient or an asymmetry that the structure's symmetry forbids. Where it makes a site's atoms differ, the largest is given. An NQR line leaves out the hyperfine field of that order, which would split it.", "The remaining notes are on the crystal's structure and ground state.", "r²SCAN can give a metal moments that are too large, or that the real one lacks, and can choose the wrong order."], "caution": "Some of these results are doubtful; see the notes after them.", "values": {"sites": {"Zr": {"Vzz_1e21_V_per_m2": 9.28, "asymmetry": 0.15, "isotope": "91Zr", "quadrupole_coupling_size_MHz": 39.5, "highest_NQR_line_MHz": 11.8}, "Mn": {"Vzz_1e21_V_per_m2": -5.53, "asymmetry": 0.77, "Vzz_axis": "towards a neighbouring C", "isotope": "55Mn", "quadrupole_coupling_size_MHz": 44.1, "highest_NQR_line_MHz": 12.1}, "Ge": {"Vzz_1e21_V_per_m2": -7.92, "asymmetry": 0.84, "isotope": "73Ge", "quadrupole_coupling_size_MHz": 37.5, "highest_NQR_line_MHz": 5.88}, "C": {"Vzz_1e21_V_per_m2": -2.17, "asymmetry": 0.18}}}, "structure": {"cell": {"a": 3.388, "b": 11.514, "c": 7.077}, "sites": [["Zr", "4c", 0, 0.4714, 0.25], ["Mn", "8f", 0, 0.1583, 0.0503], ["Ge", "4c", 0, 0.7439, 0.25], ["C", "4a", 0, 0, 0]], "relaxed_in": "r²SCAN", "starting_structure": "a calculated one from the Alexandria database"}, "ground_state": {"method": "r²SCAN", "program": "dft", "energy_above_hull_meV_per_atom": 132, "magnetic_order": "antiferromagnetic"}, "notes_on_the_results": {"notes": ["By Löwdin's projections, Mn's d orbitals hold 5.79 electrons, and dxy + dx²−y² − (dxz + dyz)/2 − dz² is +0.01, with z along the axis of Vzz. These counts move charge from anions to cations, so they compare only between sites with like neighbours, and to about 0.03 electron. A positive imbalance makes Vzz more positive, but uneven p orbitals, which aren't counted, often outweigh it.", "At Zr, Ge and C, a coarser mesh of k-points may change the gradient by up to a quarter, or by 0.04 × 10²¹ V/m² where it is small.", "Where the asymmetry is near 1, Vzz's sign and axis say little."]}, "run_times": {"this_property": ["r²SCAN single point with electric field gradients, 2 runs (20 atoms, spin-polarised): 56 s (300 k-points) and 2.4 min (672 k-points) on 16 vCPUs.", "r²SCAN single point (20 atoms, 300 k-points, spin-polarised): 1.8 min on 16 vCPUs (Intel Xeon).", "Together these used 82 vCPU-minutes."]}}